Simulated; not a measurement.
{"material": "amorphous Ge₂₇Se₅₆Te₁₇", "family": "infrared chalcogenide glasses", "design": {"base": "Se", "second": "Ge", "second_percent": 27, "third": "Te", "third_percent": 17, "fourth": null, "fourth_percent": 0}, "nominal_atomic_percent": {"Ge": 27.0, "Se": 56.0, "Te": 17.0}, "method": "One cell of this glass, which learned potentials quenched from the melt and DFT then relaxed. One cell's values scatter about the glass's. The melts were cooled under a load, which was chosen to bring six trial glasses near their measured densities. So fast a quench leaves more disorder than a real glass has, and the composition may really crystallise or unmix. VASP then calculated the cells in r²SCAN+rVV10 at one k-point, without spin. A cell counts as relaxed if no force is over 0.15 eV/Å. A learned potential proposes how the ions follow a strain or a field, and directions in which it slides are pinned. That can leave one cell's modulus a fifth too high. The moduli are Voigt's averages, an upper bound. Neighbours are counted within 0.4 Å of the sum of their covalent radii but not across four-membered rings, and their means are over the atoms. The mean bond length averages each kind of bond's median. The formation energy is from the elements' crystals and molecules, whose runs had their own cutoff and k-meshes, with no correction. The electrons' responses are plain r²SCAN's. The spectrum is of independent electrons on a finer mesh, with the empty bands raised by HSE06's shift. Tauc's line is fitted where α is 100,000 to 400,000 per cm. The index is at 1550 nm, from that spectrum alone. The index leaves out the defects' absorption, below the Tauc gap or under 0.25 eV in r²SCAN. A nearly gapless cell's index can be a fifth from the others'.", "check_against_measurements": {"summary": "Against measurements on chalcogenide films and glasses, this method's mean error, and its root-mean-square error in a change, were: density 3% low and 4% (32 cases, and 1 with no value); Young's modulus 14% low and 20% (32 cases); index 7% high and 11% (18 cases); dielectric constant κ 4% high and 24% (8 cases, and 2 with no value); Tauc gap 22% low and 29% (27 cases). Over amorphous materials of all sorts, they were 1% high and 2% for 50 bond lengths, and 1% high and 13% for 53 coordination numbers. Between like materials the Tauc gap did no better than predicting no change. There were too few cases to judge dielectric constant κ. No formation energy or thermal conductivity was compared.", "properties": {"density": {"bar": "met", "least_change_taken_as_resolved": "10%"}, "Young's modulus": {"bar": "missed, with an error in a change of 20%, against a bar of 13% and 44% for predicting no change", "least_change_taken_as_resolved": "22%"}, "refractive index": {"bar": "missed, with an error in a change of 11%, against a bar of 3.5% and 22% for predicting no change", "least_change_taken_as_resolved": "13%"}, "mean bond length": {"bar": "missed, with an error in a change of 2.7% among films, against a bar of 2% and 22% for predicting no change", "least_change_taken_as_resolved": "4%"}, "mean coordination number": {"bar": "missed, with an error in a change of 13% (15% among films), against a bar of 10% and 69% for predicting no change", "least_change_taken_as_resolved": "17%"}}, "failed": {"Tauc gap, between like materials": "an error in a change of 29%, against a bar of 9% and 24% for predicting no change"}}, "atoms_in_the_cell": {"Ge": 27, "Se": 56, "Te": 17}, "density_g_per_cm3": 4.38, "youngs_modulus_gpa": 15.554, "mean_coordination": 2.54, "mean_bond_length_angstrom": 2.434, "formation_energy_ev_per_atom": -0.131, "static_dielectric_constant": 9.544, "refractive_index": 2.671, "tauc_gap_ev": 1.332, "bulk_modulus_gpa": 11.269, "shear_modulus_gpa": 6.124, "electronic_dielectric_constant": 6.902, "hse06_gap_between_levels_at_gamma_ev": 1.324, "failures": [], "structure_from_the_learned_potential": {"cubic_cell_side_angstrom": 14.854, "positions_angstrom": {"Ge": [[5.009, 12.462, 3.05], [9.274, 8.0, 3.336], [1.529, 1.489, 0.762], [9.148, 13.202, 13.738], [13.905, 0.935, 14.01], [8.168, 14.809, 6.576], [2.703, 6.897, 3.144], [7.324, 5.791, 8.702], [2.308, 7.799, 14.587], [2.914, 10.226, 4.789], [12.136, 7.256, 3.139], [13.827, 4.508, 4.947], [6.807, 13.329, 0.721], [13.407, 4.615, 8.471], [10.332, 6.577, 0.288], [12.144, 11.705, 8.727], [12.499, 12.507, 14.838], [4.925, 12.608, 6.711], [12.242, 7.243, 9.257], [7.718, 3.351, 6.05], [4.066, 12.482, 10.43], [5.008, 5.522, 0.624], [2.784, 9.635, 12.121], [12.223, 14.038, 11.534], [13.847, 1.063, 3.977], [9.335, 9.143, 8.034], [12.076, 14.116, 6.001]], "Se": [[12.201, 14.827, 0.506], [13.017, 13.837, 9.332], [8.01, 7.905, 9.593], [5.064, 5.724, 5.566], [5.11, 14.402, 11.281], [4.572, 13.888, 1.202], [3.031, 13.195, 8.273], [3.904, 10.445, 2.64], [12.205, 4.014, 6.567], [10.345, 11.546, 0.057], [9.833, 14.057, 11.623], [10.045, 4.238, 0.588], [7.423, 8.485, 4.732], [2.833, 5.462, 14.46], [1.247, 8.227, 1.801], [12.249, 8.765, 11.025], [9.345, 2.524, 4.545], [13.709, 10.159, 9.733], [10.219, 6.63, 12.769], [7.069, 12.045, 13.595], [13.015, 3.165, 3.186], [10.382, 0.12, 7.478], [13.36, 12.306, 12.637], [1.223, 4.052, 5.587], [7.352, 12.15, 2.745], [8.339, 10.141, 6.096], [4.062, 9.331, 14.104], [5.621, 3.565, 4.908], [1.003, 14.481, 14.172], [14.655, 2.978, 0.02], [13.059, 1.38, 11.871], [14.442, 6.73, 8.498], [14.092, 0.576, 6.305], [0.052, 2.876, 8.953], [10.278, 5.856, 3.669], [13.784, 10.955, 1.224], [5.656, 10.748, 10.199], [12.291, 11.759, 6.362], [2.213, 11.925, 11.766], [6.529, 6.289, 13.826], [8.675, 5.366, 6.818], [8.398, 0.163, 0.26], [4.753, 10.32, 6.325], [7.25, 1.791, 7.786], [1.289, 0.886, 3.128], [11.551, 5.042, 9.926], [12.035, 14.377, 3.629], [4.403, 13.922, 4.831], [11.266, 8.029, 7.247], [7.047, 12.992, 7.715], [4.99, 7.144, 2.356], [8.604, 8.032, 1.052], [2.565, 7.909, 5.293], [12.572, 7.181, 0.813], [14.012, 6.838, 4.476], [11.173, 9.36, 3.708]], "Te": [[2.121, 4.335, 3.214], [0.687, 12.538, 2.241], [1.715, 4.161, 10.437], [1.325, 11.288, 7.971], [11.065, 4.206, 13.043], [8.15, 0.32, 3.992], [2.922, 0.869, 11.216], [9.712, 11.255, 9.525], [7.71, 4.087, 10.642], [4.729, 5.723, 8.085], [0.652, 8.294, 12.662], [0.766, 11.745, 4.929], [5.451, 4.81, 11.969], [3.833, 2.094, 14.413], [5.528, 3.09, 1.43], [3.9, 2.858, 9.449], [4.026, 8.802, 10.012]]}}, "structure_relaxed_by_dft": {"cubic_cell_side_angstrom": 14.801, "positions_angstrom": {"Ge": [[4.923, 12.362, 3.045], [9.222, 7.942, 3.31], [1.583, 1.456, 0.764], [9.109, 13.216, 13.679], [13.89, 0.991, 13.939], [8.085, 14.753, 6.547], [2.687, 6.864, 3.177], [7.263, 5.816, 8.66], [2.361, 7.68, 14.603], [2.849, 10.16, 4.864], [12.087, 7.184, 3.102], [13.788, 4.498, 4.919], [6.684, 13.278, 0.659], [13.333, 4.61, 8.418], [10.295, 6.496, 0.244], [12.117, 11.699, 8.67], [12.492, 12.561, 0.022], [4.875, 12.565, 6.723], [12.166, 7.256, 9.217], [7.69, 3.332, 6.011], [4.076, 12.434, 10.401], [5.028, 5.403, 0.712], [2.918, 9.515, 12.122], [12.186, 14.051, 11.467], [13.756, 1.096, 3.921], [9.333, 9.167, 7.94], [11.989, 14.122, 5.971]], "Se": [[12.155, 0.084, 0.499], [12.995, 13.831, 9.271], [8.018, 7.937, 9.506], [5.079, 5.717, 5.523], [5.095, 14.37, 11.282], [4.414, 13.72, 1.151], [2.942, 13.13, 8.282], [3.819, 10.333, 2.707], [12.119, 4.033, 6.507], [10.332, 11.601, 0.085], [9.798, 14.128, 11.587], [9.993, 4.158, 0.478], [7.384, 8.548, 4.687], [2.823, 5.319, 14.556], [1.218, 8.167, 1.81], [12.196, 8.77, 10.993], [9.308, 2.49, 4.489], [13.694, 10.191, 9.711], [10.132, 6.622, 12.669], [7.065, 11.986, 13.5], [12.949, 3.207, 3.121], [10.302, 0.194, 7.429], [13.321, 12.343, 12.601], [1.233, 4.012, 5.558], [7.266, 12.072, 2.663], [8.387, 10.192, 5.99], [4.145, 9.179, 14.131], [5.547, 3.516, 4.959], [0.971, 14.381, 14.163], [14.73, 3.016, 14.765], [13.075, 1.438, 11.786], [14.385, 6.726, 8.495], [14.001, 0.629, 6.257], [0.051, 2.877, 8.872], [10.223, 5.787, 3.64], [13.864, 11.004, 1.17], [5.713, 10.736, 10.112], [12.227, 11.763, 6.296], [2.315, 11.808, 11.825], [6.536, 6.087, 13.821], [8.621, 5.37, 6.775], [8.232, 0.226, 0.197], [4.726, 10.271, 6.375], [7.216, 1.798, 7.78], [1.294, 0.946, 3.144], [11.443, 5.04, 9.841], [11.912, 14.374, 3.602], [4.369, 13.861, 4.814], [11.265, 8.059, 7.166], [7.009, 12.935, 7.716], [4.98, 7.12, 2.369], [8.542, 7.923, 1.023], [2.499, 7.831, 5.338], [12.555, 7.065, 0.79], [13.955, 6.834, 4.471], [11.124, 9.312, 3.633]], "Te": [[2.062, 4.319, 3.164], [0.662, 12.617, 2.384], [1.711, 4.209, 10.327], [1.351, 11.089, 8.142], [11.048, 4.208, 12.87], [8.064, 0.314, 3.959], [2.897, 0.86, 11.175], [9.693, 11.247, 9.481], [7.688, 4.128, 10.601], [4.676, 5.757, 8.056], [0.789, 8.118, 12.593], [0.751, 11.706, 5.05], [5.388, 4.648, 11.966], [3.896, 2.038, 14.362], [5.551, 2.963, 1.504], [3.849, 2.815, 9.361], [4.213, 8.679, 10.048]]}}, "run_times": ["melt and quench on a learned NEP in LAMMPS, and an anneal on PET-MAD-S 1.6, 6 runs (100 atoms): 883 to 1,049 s each on 4 vCPUs (AMD EPYC).", "r²SCAN+rVV10 relaxation in VASP, 6 runs (100 atoms): 536 to 1,686 s each on 16 vCPUs (AMD EPYC, Intel Xeon).", "r²SCAN response to a field in VASP, 4 runs (100 atoms): 1,197 to 3,983 s each on 16 vCPUs (AMD EPYC, Intel Xeon).", "r²SCAN+rVV10 force constants in VASP, 4 runs (100 atoms): 539 to 850 s each on 16 vCPUs (AMD EPYC, Intel Xeon).", "r²SCAN+rVV10 elastic constants in VASP, 6 runs (100 atoms): 771 to 2,058 s each on 16 vCPUs (AMD EPYC, Intel Xeon).", "HSE06 levels in VASP, 4 runs (100 atoms): 149 to 234 s each on 16 vCPUs (AMD EPYC, Intel Xeon).", "r²SCAN optical spectrum in VASP, 4 runs (100 atoms): 594 to 988 s each on 16 vCPUs (AMD EPYC, Intel Xeon)."]}